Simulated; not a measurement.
{"formula": "CuInO2", "space_group": "P6_3/mmc", "property": "lattice thermal conductivity", "of": {"temperature_K": 300}, "method": {"name": "the phonons' Boltzmann equation with three-phonon, four-phonon and isotope scattering, and wave-like tunnelling between branches, on forces from r²SCAN", "program": "The DFT code, phono3py 4.13 and FourPhonon 1.3, with our own scripts for the force constants", "known_error": "In our test of r²SCAN near 300 K on 44 crystals that are bonded in three dimensions, it lay typically 13% above single crystals' measured values and 50% above polycrystals', and one in ten was off by a factor of 2."}, "notes": ["The crystal is taken as perfectly ordered, and any mixing of its elements on one kind of site, as in a solid solution, would usually lower the conductivity, and greatly if their masses differ widely.", "The conductivity is a mean over directions, for the perfect lattice as it is at 0 K, whether or not that survives to this temperature.", "The force constants were fitted to the forces in 78 randomly displaced supercells, with Born charges found by perturbation theory with r²SCAN.", "The strongest bonds set the cubic forces' share, which says little of a loosely held atom.", "The carriers' medians are weighted by the heat that each mode carries, and that of the free path needn't be the product of the other two. These medians follow whichever modes still carry the heat, so more scattering can raise them.", "Branches are counted from the lowest at each wavevector.", "The phonons' mesh has 1,445 wavevectors, and a listed mode's share of the heat is that of all its equivalent wavevectors together. The modes nearest Γ also stand for the longer waves that the mesh misses, so their shares, and those of the lowest frequencies, depend on the mesh.", "Tunnelling between branches is in the conductivity, and is left out of the shares of the heat and of the medians.", "The grains' walls are taken to scatter every phonon. The values by axis within one grain have the bulk crystal's tunnelling.", "Wavevectors q are in the reciprocal axes of the conventional cell.", "The remaining notes are on the crystal's structure and ground state.", "r²SCAN binds monovalent Cu in oxides too weakly against divalent Cu and the metal, by about 0.1 eV for each Cu atom in our test against measurement. So it makes Cu₂O unstable against CuO and Cu, though the real one is stable.", "r²SCAN puts Cu's and Ag's filled d levels too high, so such a compound's gap is typically 0.8 to 1.5 eV too narrow, and can close."], "caution": "Some of these results are doubtful; see the notes after them.", "structure": {"cell": {"a": 3.307, "c": 11.545}, "sites": [["Cu", "2c", "1/3", "2/3", 0.25], ["In", "2a", 0, 0, 0], ["O", "4f", "1/3", "2/3", 0.0916]], "relaxed_in": "r²SCAN", "starting_structure": "a calculated one from the Open Quantum Materials Database"}, "values": {"conductivity_W_per_m_K": 31, "conductivity_by_axis_W_per_m_K": {"a": 25, "b": 25, "c": 41}, "isotopically_pure_conductivity_W_per_m_K": 31, "conductivity_in_100_nm_grains_W_per_m_K": 13, "conductivity_by_axis_within_one_100_nm_grain_W_per_m_K": {"a": 11, "b": 11, "c": 18}, "frequency_below_which_heat_is_carried_in_100_nm_grains_cm-1": {"50%": 86, "90%": 192}, "percent_of_heat_by_the_lowest_three_branches_in_100_nm_grains": 39, "lattice_thermal_diffusivity_mm2_per_s": 13, "isochoric_heat_capacity_MJ_per_m3_K": 2.44, "heat_carriers": {"median_free_path_nm": 170, "median_speed_km_per_s": 2.8, "median_lifetime_ps": 51, "percent_of_heat_capacity_that_carries_half_the_heat": 1.1}, "frequency_below_which_heat_is_carried_cm-1": {"50%": 56, "90%": 145}, "percent_of_heat_by_frequency_cm-1": {"0 to 20": 6, "20 to 40": 22, "40 to 60": 24, "60 to 80": 18, "80 to 100": 10, "100 to 120": 5, "120 to 140": 5, "140 to 160": 3, "160 to 180": 2, "180 to 200": 1, "over 200": 4}, "percent_of_heat_by_branch": {"1": 20, "2": 19, "3": 13, "4": 16, "5": 15, "6": 2, "7 to 24": 15}, "modes_that_carry_the_most_heat": [{"branch": 4, "at": "q = (1/17, 0, 1/5)", "equivalent_wavevectors": 12, "frequency_cm-1": 50, "speed_km_per_s": 5.9, "lifetime_ps": 110, "percent_of_heat": 6.3}, {"branch": 3, "at": "q = (1/17, 0, 0)", "equivalent_wavevectors": 6, "frequency_cm-1": 37, "speed_km_per_s": 5.1, "lifetime_ps": 180, "percent_of_heat": 4.5}, {"branch": 2, "at": "q = (1/17, 0, 1/5)", "equivalent_wavevectors": 12, "frequency_cm-1": 30, "speed_km_per_s": 3.2, "lifetime_ps": 190, "percent_of_heat": 3.2}, {"branch": 5, "at": "q = (0, 0, 1/5)", "equivalent_wavevectors": 2, "frequency_cm-1": 43, "speed_km_per_s": 7.3, "lifetime_ps": 190, "percent_of_heat": 3.0}, {"branch": 2, "at": "q = (1/17, 1/17, 1/5)", "equivalent_wavevectors": 12, "frequency_cm-1": 38, "speed_km_per_s": 3.9, "lifetime_ps": 130, "percent_of_heat": 2.6}, {"branch": 1, "at": "q = (1/17, 0, 1/5)", "equivalent_wavevectors": 12, "frequency_cm-1": 23, "speed_km_per_s": 2.7, "lifetime_ps": 220, "percent_of_heat": 2.6}, {"branch": 2, "at": "q = (1/17, 0, 0)", "equivalent_wavevectors": 6, "frequency_cm-1": 20, "speed_km_per_s": 2.8, "lifetime_ps": 300, "percent_of_heat": 2.3}, {"branch": 5, "at": "q = (1/17, 0, 2/5)", "equivalent_wavevectors": 12, "frequency_cm-1": 87, "speed_km_per_s": 6.7, "lifetime_ps": 40, "percent_of_heat": 2.2}], "heat_capacity_weighted_anharmonic_linewidth_percent_of_frequency": 1.1, "cubic_forces_at_classical_thermal_displacements_percent_of_harmonic": 19, "four_phonon_percent_of_heat_carrying_phonons_scattering": 8, "tunnelling_percent_of_conductivity": 1}, "ground_state": {"method": "r²SCAN", "program": "dft", "energy_above_hull_meV_per_atom": 21, "magnetic_order": "none"}, "notes_on_the_results": {"notes": ["The conductivity would be 9% higher without four-phonon scattering, and unchanged in the relaxation-time approximation.", "Our own correction for the longest sound waves, which phono3py's mesh samples poorly, gives 11% of the conductivity.", "By the fitted force constants, the lowest optical mode at Γ is 39 cm⁻¹, moving the atoms mostly perpendicular to c, with 80% of its kinetic energy on In and 20% on O; and the lowest mode of the waves that double the cell, at A, is 26 cm⁻¹, moving the atoms mostly perpendicular to c, with 64% of its kinetic energy on In, 19% on Cu and 17% on O. Under 40 cm⁻¹ the fit can be off by tens of cm⁻¹, and can hide a weak instability.", "A separate calculation of its harmonic spectrum, by frozen waves, found no imaginary mode at its own wavevectors."]}, "run_times": {"this_property": ["Drawing of randomly displaced supercells: 1 s on 4 vCPUs (AMD EPYC).", "r²SCAN single point, 64 runs: from 15 s (24 atoms, 20 k-points) to 38 s (40 atoms, 12 k-points) on 4 vCPUs (AMD EPYC), summing to 30 min.", "r²SCAN single point, 18 runs (40 atoms): from 14 s to 32 s (both of those: 20 k-points) on 16 vCPUs (AMD EPYC), summing to 5.3 min.", "r²SCAN DFPT permittivity and Born charges with their ground state (8 atoms, 300 k-points, further k-points of its own for the field's response): 20 s on 16 vCPUs (AMD EPYC).", "phono3py and FourPhonon, phonon Boltzmann transport with three-phonon scattering and randomly sampled four-phonon processes, after a fit of force constants to given forces (8 atoms, 1,445 three-phonon q-points): 2.6 min on 16 vCPUs (Intel Xeon).", "Together these used 4.2 vCPU-hours."]}}